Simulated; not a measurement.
{"formula": "Cs2Rb3Br5", "space_group": "C2/m", "property": "point defect", "of": {"defect": "Ba on Cs's site"}, "method": {"name": "r²SCAN+rVV10 supercell at one k-point, searched from several starting structures in PBEsol, corrected for its size, and set against HSE06's band edges", "program": "VASP 6.6.1, with our DFT code for the band edges and the permittivity, and pydefect 0.10.1 for the correction"}, "notes": ["Charges from +1 to −1 were calculated, in a supercell of 50 atoms whose images lie 12.7 Å apart. There, at one mean-value k-point, away from Γ, VASP relaxed ten defect structures with PBEsol, and then, with r²SCAN+rVV10, the best at each charge that the defect held. A relaxation stops, often at its first step in the second functional, once it is predicted to gain under 4 meV more in the first or 8 meV in the second, and that gain is counted. One that runs out of steps may have up to 50 meV left. The size correction (after Kumagai and Oba) uses a static permittivity of 4.7 to 5.9 by axis.", "The remaining notes are on the crystal's structure and ground state.", "The gap of a halide in r²SCAN+rVV10 is typically 25 to 35% too narrow, by our tests."], "caution": "Some of these results are doubtful; see the notes after them.", "values": {"host_band_gap_eV": 5.2, "stable_charges": [1, 0], "transition_levels": [{"charges": "+1/0", "above_valence_band_eV": 4.99, "below_conduction_band_eV": 0.21, "kind": "shallow donor"}], "formation_energy_with_fermi_level_at_valence_band_top_eV": {"+1": -4.53, "0": 0.45}, "formation_energy_with_fermi_level_in_mid_gap_eV": -1.93, "growth_for_these_energies": {"favours_the_defect": "most", "chemical_potentials_from_elements_at_0_K_eV": {"Ba": 0.0, "Cs": -0.27}, "in_equilibrium_with": ["the phases into which the crystal would decompose, in its place", "elemental Ba", "solid CsBr from the Materials Project", "solid CsBa₂Br₅ from the Materials Project"]}}, "structure": {"cell": {"a": 17.857, "b": 4.737, "c": 12.73, "beta": 126.7}, "sites": [["Cs", "4i", 0.17, 0, 0.7689], ["Rb", "2a", 0, 0, 0], ["Rb", "4i", 0.3864, 0, 0.6265], ["Br", "2d", 0, 0.5, 0.5], ["Br", "4i", 0.2076, 0, 0.3034], ["Br", "4i", 0.4027, 0, 0.0834]], "relaxed_in": "r²SCAN+rVV10", "starting_structure": "a calculated one from the Alexandria database"}, "ground_state": {"method": "r²SCAN+rVV10", "program": "our DFT code", "energy_above_hull_meV_per_atom": 54, "magnetic_order": "none"}, "notes_on_the_results": {"notes": ["Aligned by the mean electrostatic potential, HSE06's valence-band top lies 0.46 eV below r²SCAN+rVV10's, and its conduction-band bottom 0.27 eV above r²SCAN+rVV10's, whose gap is 4.47 eV with the supercell's settings. Unless it is said below, a deep level stays put while those edges move, so its depth changes by that edge's shift.", "The level (+1/0) is shallow: no deeper state of its electron was found by a search that began in PBEsol, and a hydrogen-like model with a calculated band mass of 0.41 free-electron masses binds it by roughly 0.21 eV.", "At a charge of +1, it has 7 Br at 3.36 to 3.41 Å, where Cs had 7 Br at 3.66 to 3.76 Å.", "These energies put the crystal 54 meV per atom above its competing phases of other formulas, so it is taken as level with them, which narrows the chemical potentials' range or fixes them.", "At a charge of −1 the extra electrons spread widely from each of the search's usual starting structures that settled in PBEsol, whose conduction band lies too low. So four distorted starting structures were relaxed again at a k-point where that band lies 0.56 eV higher. None gave a settled structure with those electrons localised in the gap. A DX centre isn't ruled out.", "Br₂ is taken as no richer than at 1000 K and 1 bar, and all else is at 0 K. With the Fermi level less than 4.53 eV above the valence-band top its energy is below zero, so it would form until it had pushed the Fermi level back. No growth is in equilibrium with so unstable a crystal. Its own atoms' chemical potentials are on average 0.05 eV higher than those that are used, and one element's may be many times that, which would shift the formation energies, but not the levels.", "Only the nearest neighbours are listed, so longer bonds may be left out. HSE06 often makes so wide a gap too narrow, by a few tenths of an eV or, in the widest, by over 2 eV, so levels may lie further from one edge or both than is given, and one just inside the true gap may be missed. The edges' error also passes into the formation energies of charged states, and of those with a shallow or localised carrier."], "on_the_method": {"known_error": "Twenty donors' levels were 0.15 eV from measured ones on average, but the seven deeper than 0.1 eV were 0.4 off and the worst 1.4; formation energies were 0.5 eV off for Schottky and Frenkel pairs, nearly all in halides, and a like calculation of neutral oxygen vacancies was 0.8 eV off."}}, "run_times": {"this_property": ["Our DFT code, r²SCAN single point, 2 runs (10 atoms): 9 s (24 k-points) and 19 s (108 k-points) on 4 vCPUs (Intel Xeon).", "Our DFT code, r²SCAN single point with band energies (10 atoms, 24 k-points, bands at 74 k-points): 11 s on 16 vCPUs (Intel Xeon).", "Our DFT code, r²SCAN single point with band energies, 2 runs (10 atoms): 12 s (24 k-points, bands at 5 k-points) and 12 s (54 k-points, bands at 4 k-points) on 4 vCPUs (Intel Xeon).", "Our DFT code, HSE06 single point (10 atoms, 24 k-points): 62 s on 16 vCPUs (Intel Xeon).", "Our DFT code, r²SCAN DFPT Γ-point phonons, permittivity and Born charges with their ground state (10 atoms, 24 k-points, further k-points of its own for the field's response): 27 s on 16 vCPUs (Intel Xeon).", "pydefect, finite-size charge corrections, 9 runs: 2 to 3 s each on 4 vCPUs (AMD EPYC), summing to 19 s.", "Its runs, timed or not, include those on the perfect crystal, and any on an element, but not those behind its hull of competing phases."]}}